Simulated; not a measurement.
{"formula": "MgVRu2", "space_group": "P4/mmm", "property": "electric field gradients and quadrupole couplings", "method": {"name": "r²SCAN", "program": "dft", "known_error": "In our tests on 74 crystals, 83 quadrupole couplings of various elements lay typically 10% from the measured ones, and within 25% four times in five, though small ones can be far off."}, "notes": ["The gradients are for atoms at rest. Vzz is the tensor's principal value of largest size. A coupling is the size of eQVzz/h, for the isotope's tabulated quadrupole moment Q (Stone, IAEA, INDC(NDS)-0833, 2021)."], "caution": "Some of these results are doubtful; see the notes after them.", "structure": {"cell": {"a": 2.998, "c": 6.261}, "sites": [["Mg", "1a", 0, 0, 0], ["V", "1b", 0, 0, 0.5], ["Ru", "2h", 0.5, 0.5, 0.2733]], "relaxed_in": "r²SCAN", "starting_structure": "a calculated one from the Alexandria database"}, "values": {"sites": {"Mg": {"Vzz_1e21_V_per_m2": 0.31, "asymmetry": 0.0, "isotope": "25Mg", "quadrupole_coupling_size_MHz": 1.51, "highest_NQR_line_MHz": 0.454}, "V": {"Vzz_1e21_V_per_m2": 1.14, "asymmetry": 0.0, "Vzz_axis": "along c", "isotope": "51V", "quadrupole_coupling_size_MHz": 1.43, "highest_NQR_line_MHz": 0.307}, "Ru": {"Vzz_1e21_V_per_m2": -1.8, "asymmetry": 0.0, "isotope": "101Ru", "quadrupole_coupling_size_MHz": 20.0, "highest_NQR_line_MHz": 6.01}}}, "ground_state": {"method": "r²SCAN", "program": "dft", "energy_above_hull_meV_per_atom": 27, "magnetic_order": "none"}, "notes_on_the_results": {"notes": ["By Löwdin's projections, V's d orbitals hold 3.80 electrons, and dxy + dx²−y² − (dxz + dyz)/2 − dz² is +0.07, with z along the axis of Vzz. These counts move charge from anions to cations, so they compare only between sites with like neighbours, and to about 0.03 electron. A positive imbalance makes Vzz more positive, but uneven p orbitals, which aren't counted, often outweigh it.", "At Mg and Ru, a coarser mesh of k-points may change the gradient by up to a quarter, or by 0.04 × 10²¹ V/m² where it is small."]}, "run_times": {"this_property": ["r²SCAN single point with electric field gradients (4 atoms, 17,496 k-points): 14 s on 16 vCPUs (AMD EPYC).", "r²SCAN single point with electric field gradients (4 atoms, 6,498 k-points): 21 s on 4 vCPUs (AMD EPYC).", "r²SCAN single point (4 atoms, 3,584 k-points): 18 s on 4 vCPUs (AMD EPYC).", "Together these used 6.3 vCPU-minutes."]}}